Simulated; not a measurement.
{"formula": "La4CNF2", "space_group": "P2/m", "property": "Bader charges", "method": {"name": "r²SCAN, with Bader's analysis of the density", "program": "our DFT code", "known_error": "In our tests on over 100 crystals, our DFT code's and VASP's mean charges of an element differed by 0.01 e in the median, and by about 0.3 e at most, in perchlorates, where our DFT code's match a calculation with all the electrons."}, "notes": ["A Bader charge is not an oxidation state: in a salt it's usually smaller, and in an alloy it also counts how the atoms share the space.", "Our own script averages the atoms' charges, and gives any maximum of the density on a bond between two like atoms of a non-metal or metalloid to those atoms.", "Electrons between the atoms, as in an electride, count as an atom's unless the density has a maximum there."], "structure": {"cell": {"a": 6.444, "b": 3.737, "c": 6.653, "beta": 108.95}, "sites": [["La", "2m", 0.2614, 0, 0.7771], ["La", "2n", 0.2455, 0.5, 0.2264], ["C", "1a", 0, 0, 0], ["N", "1e", 0.5, 0.5, 0], ["F", "1f", 0, 0.5, 0.5], ["F", "1g", 0.5, 0, 0.5]], "relaxed_in": "r²SCAN", "starting_structure": "a calculated one from the Alexandria database"}, "values": {"mean_charges_e": {"La": 1.44, "C": -2.08, "N": -1.86, "F": -0.91}, "mean_basin_volumes_Å3": {"La": 22.7, "C": 18.1, "N": 15.3, "F": 13.6}}, "ground_state": {"method": "r²SCAN", "program": "our DFT code", "energy_above_hull_meV_per_atom": 38, "magnetic_order": "none"}, "run_times": {"this_property": ["Our DFT code, r²SCAN single point with Bader charges (8 atoms, 616 k-points): 14 s on 16 vCPUs (AMD EPYC)."]}}